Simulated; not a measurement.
{"formula": "SnB4S7", "space_group": "Pmn2_1", "property": "large polarons", "method": {"name": "r²SCAN, by Fröhlich's model and Feynman's solution of it, from the band masses, the Born charges and the vibrations at Γ", "program": "dft", "known_error": "In our tests on six simple semiconductors and halides, the electrons' coupling lay within 20% of the value that follows from measurements in five (listed by Devreese, arXiv:cond-mat/0004497) and was half of it in CuCl (whose measured phonon we took from memory), and holes, edges of d or f bands and compounds of Pb, Bi or Po weren't tested."}, "notes": ["Spin–orbit coupling is left out. Where an edge is made of the levels of Sn, other than s levels, it can change that carrier's mass severalfold, and the other values change with the mass.", "Masses are in electron masses, at the polar phonons' energy from each band edge, and α is the Fröhlich coupling. The model leaves out short-range forces, which can trap a carrier whatever its α.", "Here k is in the reciprocal vectors of the cell that is given.", "The remaining notes are on the crystal's structure and ground state.", "The gap in r²SCAN is typically 20 to 30% too narrow, by our tests."], "structure": {"cell": {"a": 13.354, "b": 5.501, "c": 5.324}, "sites": [["Sn", "2a", 0, 0.1231, 0], ["B", "4b", 0.1255, 0.6624, 0.2742], ["B", "4b", 0.2485, 0.1706, 0.2949], ["S", "2a", 0, 0.8109, 0.3895], ["S", "4b", 0.1277, 0.3321, 0.3823], ["S", "4b", 0.128, 0.7092, 0.9178], ["S", "4b", 0.2388, 0.8371, 0.4182]], "relaxed_in": "r²SCAN", "starting_structure": "a calculated one from the Alexandria database"}, "values": {"electron_frohlich_coupling": 1.26, "electron_polaron_binding_meV": 30, "electron_polaron_mass_m_e": 0.69, "hole_frohlich_coupling": 1.39, "hole_polaron_binding_meV": 34, "hole_polaron_mass_m_e": 0.9, "mean_longitudinal_polar_phonon_meV": 24}, "ground_state": {"method": "r²SCAN", "program": "dft", "energy_above_hull_meV_per_atom": 16, "magnetic_order": "none"}, "notes_on_the_results": {"notes": ["ε∞ is 7.07 and ε₀ is 12.7, and 1/ε∞ − 1/ε₀, as a mean over directions, is 0.0628. The longitudinal polar modes that screen most lie between 8 and 92 meV. One mean stands for them only roughly.", "Electrons, at the zone-boundary point k = (0.5, 0.5, 0.5): the conductivity mass is 0.54, and α uses ⟨√m⟩² = 0.58, over 2 bands. Summed over the polar modes, α is 1.26, and with a mean phonon of 23 meV the length √(ħ/2mω) is 16.7 Å. The polaron is bound by 30.2 meV, and its mass is 0.69. By direction and band, the masses run from about 0.33 to 1.3 or more, so one mass stands for them only roughly.", "Holes, at the zone-boundary point k = (0, 0.5, 0): the conductivity mass is 0.69, and α uses ⟨√m⟩² = 0.72. Summed over the polar modes, α is 1.39, and with a mean phonon of 24 meV the length √(ħ/2mω) is 14.9 Å. The polaron is bound by 33.6 meV, and its mass is 0.90."]}, "run_times": {"this_property": ["r²SCAN DFPT Γ-point phonons, permittivity and Born charges with their ground state (24 atoms, 36 k-points, further k-points of its own for the field's response): 2.0 min on 16 vCPUs (Intel Xeon).", "r²SCAN single point with band energies, 2 runs (24 atoms, 24 k-points, bands at 56 k-points): 15 to 16 s each on 16 vCPUs (AMD EPYC).", "r²SCAN single point with band energies (24 atoms, 24 k-points, bands at 4 k-points): 18 s on 4 vCPUs (Intel Xeon).", "Together these used 42 vCPU-minutes."]}}